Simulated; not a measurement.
{"property": "adsorption energy", "adsorbate": "CCTBA", "adsorbate_name": "dicobalt hexacarbonyl tert-butylacetylene", "adsorbate_formula": "C12H10Co2O6", "surface": "bare bixbyite Y₂O₃(111)", "series": ["Adsorption of CCTBA on bare oxides, changing the oxide", "Adsorption of CCTBA on bixbyite Y₂O₃(111), changing how the surface is ended"], "definition": "The energy of the slab with one adsorbate, less those of the relaxed clean slab and the free adsorbate, so that a negative one means binding. It has no zero-point, thermal or spin–orbit term.", "method": "Plane-wave PAW DFT, with a dipole correction and Gaussian smearing of 0.01 eV, extrapolated to none. r²SCAN+rVV10 relaxed the slabs at a cutoff of 570 eV with the Γ point. rev-vdW-DF2, RPBE-D3, HSE06-D3 and ωB97M-V are self-consistent single points on those structures, at 510 eV (570 for ωB97M-V). D3 is the dftd3 library's, with zero damping for RPBE and Becke–Johnson damping for HSE06. The free adsorbate is in a box, at Γ, relaxed from a conformer that the learned potential OrbMol chose. The DFT code's cutoffs are the middle of a smooth edge, and its single points have its search for lower electronic states. The slab's runs have no spin, and that with the adsorbate was tested for a magnetic state.", "slab": "The slab was cut from the bulk crystal, with 3 trilayers, of which the lowest is held. Its back is bare and relaxed. Its cell has 72 O and 48 Y, and one adsorbate on one side, which is 0.52 per nm².", "search": "The learned potential PET-MAD with D3 and another learned potential proposed poses from 240 starts and 64 further moves. DFT took a few steps in 14 trials, and went on to relax 2. The search was for the whole molecule, and didn't look for its reactions, whose products may lie much lower. A further search with PET-MAD, from 80 more starts, let the molecule's ligands slip on its metal, and DFT's trials include its best whole poses. Starts were put in contact, so a barrier may lie between the gas and a structure here.", "known_errors": "Against 25 measured energies of small molecules on bare MgO, TiO₂ and ZnO, r²SCAN+rVV10 passed our check. It missed them by 0.12 eV on average (20% of their mean), always binding too strongly, and changes between like cases by 0.08 eV (23%). The other methods' errors in the energies were 9% in rev-vdW-DF2, 17% in RPBE-D3, 24% in HSE06-D3 and 19% in ωB97M-V. None of those adsorbates had Co, so this case counts as unchecked. In 76 adsorptions of molecules on silicon and, less often, its oxide and nitride, mostly weak ones, the mean differences from our values corrected to CCSD(T) were 8% (0.05 eV) for r²SCAN+rVV10, 10% for rev-vdW-DF2, 12% for ωB97M-V, 15% for RPBE-D3 and 17% for HSE06-D3. In 70 random cases, two searches that were at least as thorough as this one differed by over 0.05 eV in five (by up to 1.2 eV, or about 50%), and in a sixth only one of them found a minimum with the molecule whole. So a lower structure is missed in a few per cent or more. In 25 cases, 1.3 to 2 times the area moved the energy by 0.02 eV on average (1%), and 0.19 at most. In 27 cases on nine crystalline faces, a slab half as thick again moved it by 0.01 eV on average (1%) and 0.08 at most, but on rutile TiO₂(110) the thickness moved it by up to 0.3 eV (12%).", "adsorption_energy_eV": {"r²SCAN+rVV10": -2.91, "rev-vdW-DF2": -2.37, "RPBE-D3": -1.97, "HSE06-D3": -3.08, "ωB97M-V": -2.71}, "agreement": "The 5 functionals agree on the sign. They span 1.11 eV, or 38% of r²SCAN+rVV10's value.", "log10_of_the_desorption_rate_per_s": {"about": "Only an estimate, which takes the binding energy for the barrier. Its prefactor of 1e16 per second is assumed, and could be off by two or three powers of ten. Each 0.1 eV of error in the energy is about another, and r²SCAN+rVV10 mostly binds too strongly, so the true rate is probably higher, and may lie outside the range. A reaction may come first.", "150 °C": {"r²SCAN+rVV10": -19, "range_over_the_functionals": [-21, -7]}, "300 °C": {"r²SCAN+rVV10": -10, "range_over_the_functionals": [-11, -1]}}, "in_r²SCAN+rVV10": {"geometry": {"about": "A bond here is a distance within 0.4 Å of the sum of two covalent radii, or 0.3 Å with H.", "binding": "4 of its O are each bonded to 1 Y of the surface; 1 of its C is bonded to 1 O and 1 Y of the surface; 1 of its Co is bonded to 1 Y of the surface; 2 of its C are each bonded to 1 Y of the surface.", "bonds_to_the_surface": {"adsorbate O (which had bonds to 1 C) to surface Y (which had bonds to 5 O)": {"ang": [2.42, 2.6, 2.64, 2.87], "bond_index_ICOBI": [0.27, 0.16, 0.15, 0.09]}, "adsorbate C (which had bonds to 1 Co and 1 O) to surface O (which had bonds to 3 Y)": {"ang": [1.33], "bond_index_ICOBI": [1.18]}, "adsorbate Co (which had bonds to 5 C and 1 Co) to surface Y (which had bonds to 5 O)": {"ang": [3.2], "bond_index_ICOBI": [0.07]}, "adsorbate C (which had bonds to 1 Co and 1 O) to surface Y (which had bonds to 5 O)": {"ang": [2.81, 3.04], "bond_index_ICOBI": [0.05, 0.1]}, "adsorbate C (which had bonds to 1 C, 1 H and 2 Co) to surface Y (which had bonds to 5 O)": {"ang": [2.95], "bond_index_ICOBI": [0.1]}}, "height_of_its_lowest_C_over_the_outermost_O_ang": 1.03, "its_most_changed_bonds_free_and_adsorbed_ang": {"Co–C": [[1.749, 1.926], [1.965, 2.022], [1.784, 1.745], [1.787, 1.748]], "C–O": [[1.143, 1.242], [1.142, 1.161], [1.144, 1.163], [1.141, 1.158]], "Co–Co": [[2.445, 2.499]]}, "largest_move_in_the_slab_but_for_H_ang": {"O": 0.45}, "shortest_distance_to_its_periodic_images_ang": 7.71}, "parts_of_the_energy_eV": {"straining_the_slab": 1.53, "straining_the_adsorbate": 2.07, "joining_the_two_in_those_shapes": -6.51}, "rVV10's_term_within_the_whole_eV": -0.97, "bader_charges_e": {"net_on_the_adsorbate's_atoms": -0.4, "at_its_closest_bonds_before_and_after": {"surface O (which had bonds to 3 Y)": [-1.46, -1.34], "adsorbate Co (which had bonds to 5 C and 1 Co)": [0.66, 0.67], "adsorbate C (which had bonds to 1 C, 1 H and 2 Co)": [-0.32, -0.41], "adsorbate O (which had bonds to 1 C)": [-1.19, -1.27]}}, "dipole_of_the_free_adsorbate_debye": 2.81, "shift_of_the_vacuum_level_on_adsorption_eV": 0.31, "other_relaxed_structures": [{"binding": "3 of its O are each bonded to 1 Y of the surface; 1 of its C is bonded to 1 O and 1 Y of the surface; 1 of its Co is bonded to 1 Y of the surface; 1 of its C is bonded to 1 Y of the surface; 1 of its H is bonded to 1 Y of the surface.", "closest_bonds": ["adsorbate O (which had bonds to 1 C) to surface Y (which had bonds to 5 O), 2.38 Å", "adsorbate C (which had bonds to 1 Co and 1 O) to surface O (which had bonds to 3 Y), 1.33 Å"], "energy_from_the_same_zero_eV": -2.73}], "structure": {"about": "In Å, from the slab's nearest atom, with z along the outward normal.", "cell_ang": [[14.966, 0.0, 0.0], [-7.483, 12.961, 0.0], [0.0, 0.0, 32.0]], "adsorbate": ["C -0.98 4.49 1.80", "C 0.06 4.12 2.87", "C 0.68 5.43 3.38", "C -0.62 3.39 4.03", "C 1.14 3.25 2.25", "C 1.75 3.03 1.08", "Co 1.52 1.34 1.96", "C 0.98 0.72 3.53", "O 0.66 0.28 4.54", "C 2.59 0.07 1.46", "O 3.38 -0.76 1.25", "C -0.09 0.81 1.05", "O -1.20 1.31 1.31", "Co 3.14 3.17 2.47", "C 3.72 4.71 1.91", "O 4.09 5.67 1.35", "C 3.09 3.15 4.25", "O 3.05 3.14 5.39", "C 4.44 2.11 1.98", "O 5.28 1.40 1.62", "H -1.89 4.87 2.27", "H -1.25 3.62 1.20", "H -0.60 5.33 1.19", "H 1.21 5.95 2.58", "H -0.12 6.09 3.74", "H 1.37 5.25 4.21", "H -1.14 2.50 3.67", "H 0.10 3.10 4.79", "H -1.35 4.06 4.50", "H 1.78 3.48 0.09"], "nearest_atoms_of_the_slab": ["O 0.00 0.00 0.00", "O -0.06 6.91 -0.46", "Y -1.98 1.24 -0.99", "Y 0.03 4.84 -1.21", "O 2.20 5.50 -1.38", "O -0.07 2.56 -1.41", "Y 3.78 -2.32 -0.80", "Y 5.78 1.31 -0.97", "Y 1.72 1.18 -1.23", "O 3.63 2.13 -1.42", "Y 4.13 4.36 -1.20", "O 5.96 3.41 -0.50", "O 1.89 -3.15 0.01", "O 2.19 -0.91 -1.73", "O -2.06 5.30 -1.77", "O -3.71 -0.01 -0.49", "O 7.69 0.29 -0.45", "O -3.77 6.70 0.04", "O 5.29 -0.83 -1.62", "O 5.55 5.96 -1.78", "Y -2.07 7.62 -1.02", "Y -4.03 4.73 -0.84", "Y 0.31 -2.18 -1.06", "Y 5.99 7.94 -0.83", "O -3.48 2.63 -1.61", "O 5.72 -3.27 -0.27"]}}, "orbital_levels_from_the_vacuum_eV": {"about": "A thin slab's edges differ from a thick crystal's, and may be those of either face. An empty level within 1.2 eV of the vacuum is left out.", "r²SCAN+rVV10": {"clean_slab_over_the_whole_zone": {"highest_filled": -5.7, "lowest_empty": -2.19}, "free_adsorbate": {"highest_filled": -6.08, "lowest_empty": -3.33}, "with_the_adsorbate_on_the_mesh": {"highest_filled": -6.01, "lowest_empty": -3.4, "shares_of_those_on_the_adsorbate": [0.0, 0.96]}}, "HSE06": {"clean_slab_over_the_whole_zone": {"highest_filled": -6.37, "lowest_empty": -1.99}, "free_adsorbate": {"highest_filled": -6.54, "lowest_empty": -2.63}, "with_the_adsorbate_on_the_mesh": {"highest_filled": -6.47, "lowest_empty": -2.83, "shares_of_those_on_the_adsorbate": [0.92, 0.96]}}}, "runs_below": "They are those on the slab with its adsorbate, and any that ran out of memory. The references' had like inputs, and are left out with their warnings. The first steps were stopped after six on purpose, which the DFT code can call a failure.", "run_times": ["relaxations with a learned potential, and not DFT (150 atoms): 52 s on one shared H100.", "search for poses with the learned potential PET-MAD-S 1.6.0 and D3, 2 runs (150 atoms): 2,029 to 2,201 s each on 16 vCPUs (AMD EPYC).", "r²SCAN+rVV10 first steps from several poses in the DFT code, 4 runs (150 atoms): 368 to 912 s each on 8 vCPUs (AMD EPYC).", "r²SCAN+rVV10 relaxation, 2 runs (150 atoms): 480 to 496 s each on 8 vCPUs (AMD EPYC, Intel Xeon).", "r²SCAN+rVV10 single point, 2 runs (150 atoms): 394 to 649 s each on 16 vCPUs (AMD EPYC, Intel Xeon).", "rev-vdW-DF2 and RPBE single points (150 atoms): 227 s on 8 vCPUs (Intel Xeon).", "HSE06 single point (150 atoms): 1,327 s on 8 vCPUs (AMD EPYC).", "run in the DFT code that needed more memory: 971 s on 8 vCPUs (Intel Xeon).", "ωB97M-V single point (150 atoms): 2,327 s on 16 vCPUs (AMD EPYC)."]}